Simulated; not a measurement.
{"formula": "SrLuAgS3", "space_group": "C2/m", "property": "orbital make-up of the electronic states", "method": {"name": "r²SCAN, with Löwdin's projections of the states", "program": "our DFT code", "known_error": "In our tests on 61 crystals, our DFT code and VASP agreed within 0.05 eV on a centre and 1 point on a share nine times in ten, but another choice of orbitals often changes a share by 10 to 60% of itself, and typically moves a centre by 0.1 eV, or by 0.3 for an early metal's d and 0.7 for a metal's p."}, "notes": ["Our DFT code projects the states on free atoms' orbitals, made orthogonal by Löwdin's method, and our own script averages over energy, so counts and shares are approximate.", "A shell's centre is the mean energy of the middle 80% of its filled states, over all its element's atoms, and its marks are the means around their 10% and 90% points. Its count includes its share of the bonds, so a formally empty shell has one too.", "Energies are from the valence-band top, and states are counted down to −12 eV, or −17 for Lu 5d and S 3p. A shell may have gaps between its marks, so its centre is a mean and needn't be a level. Weight in a distant band can pull a mark far out, and the centre too.", "The shares of the highest filled and the lowest empty state are means over any states that are degenerate with them. Those within 0.3 eV can differ, since a flatter band nearby can outweigh that state.", "The rest of the states lies in shells that aren't named, such as most elements' outer s, or in no orbital, as between the atoms. Most metals' empty p shells aren't projected on, so their neighbours' counts and shares take in part of that weight.", "The empty d shell of Sr is projected on for the shares, and not for the counts.", "The d shells of Sr and Lu are wide enough to take in part of the neighbours' states, so their weight in the filled states can be too high.", "r²SCAN puts Lu's filled 4f levels too high, so their centre is too shallow.", "These states are calculated without spin–orbit coupling, which would split Lu 4f.", "The remaining notes are on the crystal's structure and ground state.", "r²SCAN puts Cu's and Ag's filled d levels too high, so such a compound's gap is typically 0.6 to 1.1 eV too narrow, and can close."], "values": {"filled_shells": {"Ag 4d": {"electrons_per_atom": 9.8, "centre_eV": -3.61, "lower_mark_eV": -4.9, "upper_mark_eV": -1.7}, "Lu 5d": {"electrons_per_atom": 1.9, "centre_eV": null, "lower_mark_eV": null, "upper_mark_eV": -2.0}, "Lu 4f": {"electrons_per_atom": 14.0, "centre_eV": -4.87, "lower_mark_eV": -4.9, "upper_mark_eV": -4.8}, "S 3p": {"electrons_per_atom": 5.0, "centre_eV": -2.91, "lower_mark_eV": -4.8, "upper_mark_eV": -1.2}}, "shares_within_0.3_eV_of_the_valence_band_top_percent": {"S 3p": 62, "Ag 4d": 30, "Lu 5d": 4, "Sr 4d": 2, "the rest": 3}, "shares_within_0.3_eV_of_the_conduction_band_bottom_percent": {"Lu 5d": 47, "Sr 4d": 36, "S 3p": 6, "Ag 4d": 1, "the rest": 10}, "shares_of_the_highest_filled_state_percent": {"S 3p": 64, "Ag 4d": 30, "Lu 5d": 3, "Sr 4d": 2, "the rest": 1}, "shares_of_the_lowest_empty_state_percent": {"Lu 5d": 48, "Sr 4d": 39, "S 3p": 3, "Ag 4d": 1, "the rest": 9}}, "structure": {"cell": {"a": 17.106, "b": 3.919, "c": 8.338, "beta": 103.43}, "sites": [["Ag", "4i", 0.0202, 0, 0.7123], ["Sr", "4i", 0.3659, 0, 0.9293], ["Lu", "4i", 0.3351, 0, 0.4152], ["S", "2a", 0, 0, 0], ["S", "2d", 0, 0.5, 0.5], ["S", "4i", 0.1732, 0, 0.3656], ["S", "4i", 0.1807, 0, 0.8129]], "relaxed_in": "r²SCAN", "starting_structure": "a calculated one from the Open Quantum Materials Database"}, "ground_state": {"method": "r²SCAN", "program": "our DFT code", "energy_above_hull_meV_per_atom": 13, "magnetic_order": "none"}, "notes_on_the_results": {"notes": ["Part of Lu 5d lies far down, among the s bands, which pull its lower mark down to −12.7 eV, and can pull its centre too, which comes out at −4.68 eV, so neither is given as a value."]}, "run_times": {"this_property": ["Our DFT code, r²SCAN single point with density of states, 2 runs (12 atoms, 147 k-points, 1,575-point k-mesh for the density of states): 41 s to 1.9 min each on 16 vCPUs.", "Of these, the runs added for the analysis of the shells (methods run: r²SCAN) used 30 vCPU-minutes.", "Of these, the runs added for the analysis of the band edges (methods run: r²SCAN) used 11 vCPU-minutes.", "A calculation may also rest on runs that weren't added for it."]}}